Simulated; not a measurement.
{"formula": "NbMnB", "space_group": "Pmma", "property": "plasma frequency and Fermi velocity", "method": {"name": "r²SCAN", "program": "The DFT code and BoltzTraP2 26.3.1", "known_error": "In our tests on 28 metals, its plasma frequencies missed the measured ones by 13% in the median and were mostly too high, most of all in the magnets Fe and FeSn, at 1.7 and 2.6 times the measured."}, "notes": ["BoltzTraP2 interpolated the bands from 189 irreducible k-points. The sums over the Fermi surface are at 300 K, without spin–orbit coupling. The plasma frequency is Drude's, unscreened. All electrons are taken to have one mean free path λ, which isn't calculated. Correlations that make electrons heavier are left out.", "These are the figures of the magnetic order that is given, and can change much with that order.", "The remaining notes are on the crystal's structure and ground state.", "r²SCAN can give a metal moments that are too large, or that the real one lacks, and can choose the wrong order."], "structure": {"cell": {"a": 10.404, "b": 3.235, "c": 6.136}, "sites": [["Nb", "2e", 0.25, 0, 0.1397], ["Nb", "4i", 0.0477, 0, 0.7674], ["Mn", "2f", 0.25, 0.5, 0.7902], ["Mn", "4j", 0.1259, 0.5, 0.429], ["B", "2e", 0.25, 0, 0.5534], ["B", "4j", 0.0862, 0.5, 0.048]], "relaxed_in": "r²SCAN", "starting_structure": "a calculated one from the Alexandria database"}, "values": {"plasma_frequency_eV": 2.94, "rms_fermi_velocity_1e5_m_per_s": 2.67, "resistivity_times_mean_free_path_1e-16_ohm_m2": 16.9, "lowest_plasma_frequency_eV": 2.0, "highest_plasma_frequency_eV": 3.72, "resistivity_times_mean_free_path_along_best_axis_1e-16_ohm_m2": 12.1, "resistivity_times_mean_free_path_along_worst_axis_1e-16_ohm_m2": 28.6, "spin_polarisation_of_current_percent": 25}, "ground_state": {"method": "r²SCAN", "program": "dft", "energy_above_hull_meV_per_atom": 76, "magnetic_order": "ferrimagnetic"}, "notes_on_the_results": {"notes": ["The plasma frequency is 3.72 eV along b, 2.86 along a and 2.00 along c, with a root mean square of 2.94.", "The resistivity times λ is 12.1 × 10⁻¹⁶ Ω m² along b, 16.7 along a and 28.6 along c, with a harmonic mean of 16.9.", "The mean plasma frequency is 2.32 eV for the majority spin and 1.81 eV for the minority spin, which add in squares. In these sums the two spins have 0.18 and 0.35 states per eV and atom, with root-mean-square velocities of 3.59 and 2.02 × 10⁵ m/s. With one relaxation time, the current's spin polarisation is 25%, in favour of the majority spin.", "The remaining notes are on the crystal's structure and ground state.", "Another structure of this formula, one built by analogy with a form of NbFeB, in space group P-62m, lies 8 meV per atom below the crystal."]}, "run_times": {"this_property": ["r²SCAN single point with band energies, 3 runs (18 atoms, 416 k-points, spin-polarised): from 24 s (bands at 189 k-points) to 53 s (bands at 320 k-points) on 16 vCPUs (AMD EPYC), summing to 1.8 min.", "BoltzTraP2, band interpolation and Boltzmann transport, 2 runs (18 atoms, 19 bands): 9 s (80 irreducible k-points) and 9 s (189 irreducible k-points) on 4 vCPUs (AMD EPYC).", "Together these used 31 vCPU-minutes."]}}